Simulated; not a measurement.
{"formula": "Rb4KCu3F12", "space_group": "I4/mmm", "property": "magnetic ordering temperature, exchange couplings and magnons", "method": {"name": "r²SCAN fit to collinear orders' energies, with a classical Monte Carlo", "program": "The DFT code and UppASD 6.0.2", "known_error": "Our tests had too few crystals with such spins to give its error."}, "notes": ["The couplings are from the energies of collinear orders, with the relaxed crystal held. 22 runs were made, in cells of up to 80 atoms. The k-meshes have 16 to 36 points.", "The Curie–Weiss temperature is much rougher than an ordering temperature, and can have the wrong sign where couplings compete.", "An element's sites are numbered as they come in the structure.", "The remaining notes are on the crystal's structure and ground state.", "r²SCAN can choose the wrong magnetic order, or give one to a crystal that really has none."], "caution": "Some of these results are doubtful; see the notes after them.", "structure": {"cell": {"a": 8.517, "c": 8.387}, "sites": [["Rb", "8f", 0.25, 0.25, 0.25], ["K", "2a", 0, 0, 0], ["Cu", "2b", 0, 0, 0.5], ["Cu", "4c", 0, 0.5, 0], ["F", "4d", 0, 0.5, 0.25], ["F", "4e", 0, 0, 0.2812], ["F", "8i", 0.2864, 0, 0], ["F", "8j", 0.267, 0.5, 0]], "relaxed_in": "r²SCAN", "starting_structure": "a calculated one from the Alexandria database"}, "values": {"neel_temperature_K": null}, "ground_state": {"method": "r²SCAN", "program": "dft", "energy_above_hull_meV_per_atom": 6, "magnetic_order": "antiferromagnetic"}, "notes_on_the_results": {"notes": ["This fit gave KCuF₃ five times its measured temperature, so with spins on Cu none of the figures below is given as a value.", "They are fitted to E = −Σ J e·e over pairs of unit vectors, so a positive J favours parallel spins. There are 11 couplings, out to 8.5 Å, which take in those of longer bonds. Of the couplings, 6 are too small to tell from none, and taken as none. The fit misses the energies by 1.5 meV per spin, where those energies span 55 meV per spin. With only 7 of the couplings it misses by 1.9, so the others may be standing in for something else, and the results are rough. The spins are Cu2 1.0 and Cu1 2.0 μB, by the orders' net moments.", "The chief couplings in meV, each with the first atom's number of such neighbours and how their spins lie: Cu2–Cu2 −15.9 (2 at 4.19 Å, opposed), −1.0 (4 at 6.02 Å, parallel); Cu2–Cu1 +12.6 (2 at 4.26 Å, parallel), −0.9 (4 at 5.98 Å, opposed); Cu1–Cu1 −3.8 (4 at 8.52 Å, parallel).", "All of one atom's couplings add up to: Cu2 +56.7, Cu1 +42.6 meV. In such a sum each counts as positive where it favours this order. In the model, parallel spins lie 26 meV per spin above this order, with the structure held.", "In the model this order is stable against every small turn, so no spiral, canting or other order lies lower.", "In a classical Monte Carlo (UppASD) it orders at 115 K, against 203 K in mean field. The Curie–Weiss temperature is +25 K for these classical spins.", "Magnons, by UppASD's linear spin-wave theory without anisotropy: their band is 149 meV wide, and long waves travel at 21 km/s in the fastest direction and 10 in the slowest.", "With the same couplings, quantum spins that all had one S would have mean-field and Curie–Weiss temperatures (S + 1)/S times as large as these classical ones. But the model's moments differ in size, and if the real spins do too, no such factor holds.", "The remaining notes are on the crystal's structure and ground state.", "The crystal's relaxation began in space group Im-3m with 20 atoms in the primitive cell, and didn't keep that symmetry.", "Against the structure on which the magnetic orders were first compared, the lowest one's relaxation shifts atoms by up to 0.14 Å.", "Without a U, the gap in r²SCAN of a compound with moments on an open d shell can be several times too narrow."]}, "run_times": {"this_property": ["r²SCAN single point, 22 runs (spin-polarised): from 17 s (40 atoms, 36 k-points) to 90 s (80 atoms, 18 k-points) on 16 vCPUs, summing to 17 min.", "UppASD, classical Heisenberg Monte Carlo temperature scan with the model's ground state and spin waves (6 spins and 40 couplings per cell, supercells of some thousands of spins): 24 s on 16 vCPUs (AMD EPYC).", "Together these used 4.5 vCPU-hours."]}}